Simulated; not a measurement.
{"formula": "CsRbSn2Bi2", "space_group": "P3m1", "property": "refractive index and optical absorption", "method": {"name": "r²SCAN+rVV10 by independent particles, moved to HSE06's gap, without excitons, local fields, phonons or spin–orbit coupling", "program": "dft", "known_error": "In our tests on 54 crystals with direct gaps over 1.2 eV, it missed the refractive index measured below the gap by 3% on average, while Abbe numbers were about a quarter too high, and absorption near the edge was often only half the measured."}, "notes": ["Coordinates of k are in the reciprocal axes of the conventional cell.", "The remaining notes are on the crystal's structure and ground state.", "The ground state's two gaps alone don't show whether spin–orbit coupling has inverted the bands.", "Without spin–orbit coupling, the gap in r²SCAN+rVV10 of a compound of Pb, Bi or Po can be far wider than the real one, as it is in PbTe and Bi₂Te₃."], "caution": "Some of these results are doubtful; see the notes after them.", "structure": {"cell": {"a": 4.553, "c": 13.837}, "sites": [["Cs", "1a", 0, 0, 0], ["Rb", "1b", "1/3", "2/3", 0.4998], ["Sn", "1c", "2/3", "1/3", 0.3062], ["Sn", "1c", "2/3", "1/3", 0.7926], ["Bi", "1a", 0, 0, 0.6884], ["Bi", "1b", "1/3", "2/3", 0.2019]], "relaxed_in": "r²SCAN+rVV10", "starting_structure": "a calculated one from the Open Quantum Materials Database"}, "values": {"refractive_index_at_long_wavelengths": 3.85, "electronic_permittivity": 14.8, "refractive_index_at_589_nm": 4.02, "refractive_index_at_589_nm_by_polarisation": {"across c": 4.38, "along c": 3.2}, "birefringence_at_long_wavelengths": 0.431, "birefringence_at_589_nm": 1.176, "abbe_number": null, "onset_of_direct_absorption_at_1_per_μm_eV": 0.3, "onset_above_band_gap_eV": 0.1, "onset_of_direct_absorption_at_10_per_μm_eV": 1.38, "direct_absorption_at_589_nm_per_μm": 32, "efficiency_of_an_ideal_solar_cell_0.5_μm_thick_by_direct_absorption_percent": 1.3}, "ground_state": {"method": "r²SCAN+rVV10", "program": "dft", "energy_above_hull_meV_per_atom": 6, "magnetic_order": "none"}, "notes_on_the_results": {"notes": ["Every transition is moved up by 0.04 eV, which makes the least direct gap 0.30 eV, as in HSE06. The band gap in HSE06 is 0.20 eV, and without phonons nothing is absorbed between the two.", "The transition across r²SCAN+rVV10's least direct gap, at a point near k = (0.05, 0, 0), is allowed: its Kane energy 2|p|²/m is 2.35 eV, as a mean over polarisations (2.0 across c and 3.1 along c).", "Up to 7 eV, the mean ε₂, smoothed by 0.1 eV, has peaks of 3.9 at 0.4 eV, 19 at 3.0 eV, 12 at 3.8 eV and 2.8 at 6.2 eV.", "Light of 589 nm lies above the direct gap, so the index there is the real part of a complex one, which we haven't tested and which can change fast with the wavelength. The mean index doesn't rise from 656 nm to 486, where it is 3.94 and 3.62, so it has no Abbe number.", "Sunlight (AM1.5G) offers 69.0 mA/cm² above the band gap of 0.20 eV, of which a film 500 nm thick on a mirror, with no reflection at its front, absorbs 66.5 by direct transitions. With only the radiative loss of a perfect absorber with that gap, a film's efficiency would be 1.3%.", "Spin–orbit coupling, which is left out, narrows the least direct gap by 0.10 eV, and may move the onsets by as much. A solar cell's efficiency could be far from this one.", "Spin–orbit coupling may invert these bands, which would make this spectrum's edge false.", "The onsets share the error of HSE06's gap. In our tests on 27 semiconductors to which it gave under 1 eV, HSE06 missed the measured gap by 0.2 eV on average."]}, "run_times": {"this_property": ["HSE06 single point with band energies, 4 runs (6 atoms, 72 k-points): from 17 s (bands at 3 k-points) to 33 s (bands at 15 k-points) on 16 vCPUs (AMD EPYC), summing to 97 s.", "r²SCAN+rVV10 single point with independent-particle optics (6 atoms, 144 k-points, 80 bands, k·p interpolation between the k-points): 35 s on 4 vCPUs (Intel Xeon).", "r²SCAN+rVV10 single point with independent-particle optics (6 atoms, 144 k-points, 1 k-point for the optics, 10 empty bands): 28 s on 4 vCPUs (Intel Xeon).", "Together these used 30 vCPU-minutes."]}}